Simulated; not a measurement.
{"fragment": "RuF", "formula": "RuF", "covered_by": "O*, 12 in the cell, or 11.8 a nm²", "face": "Ru(0001)", "about": "Part of a network of reactions for the thermal atomic layer deposition of Ru on itself. The slab was cut from the crystal at rev-vdW-DF2's lattice (a = 2.711, c = 4.276 Å), and is 6.4 Å thick, with its lowest 50% of atoms held. In rev-vdW-DF2's tests of this slab with Cl, CO and an adatom, a finer k-mesh than the energies' moved an energy of adsorption by up to 0.01 eV (0.5%), a wider cell (where the site was the same) by 0.01 eV (0.6%), and more held layers by 0.07 eV (3.3%), where the percentages are of those energies' mean size.", "method": "Plane-wave PAW DFT in our DFT code. rev-vdW-DF2 made the structures and vibrations, from starts that learned potentials proposed, and r²SCAN+rVV10, optB88-vdW and RPBE are single points on those structures. optB88-vdW is close kin to rev-vdW-DF2, so their agreement shows little. RPBE has no dispersion, so it binds large fragments too weakly, to the slab and to each other. A star marks what is adsorbed. Energies are electronic, with no zero-point energy unless they say so. PET-MAD ran with D3 dispersion. The slab is Ru64, with its lowest 32 atoms held, in a cell of 1.02 nm² by 22.5 Å, with a dipole correction. Its k-mesh is 2×2 shifted for structures and 3×3 shifted for energies, which are extrapolated from a Gaussian smearing of 0.2 eV. Each energy had a search for lower electronic states. rev-vdW-DF2's also tested for a magnet, and the other methods have spin only where it found one. In a bond or a structure the slab's atoms are marked (s) and the layer's (l), and z is from the slab's highest atom under the layer alone. Atoms count as bonded within 1.22 times the sum of their covalent radii plus 0.1 Å, and hollows of different stacking aren't told apart. Wavenumbers are with the slab held still, so by the reduced mass the stretch of a bond to one of its atoms is too low, by up to about half where that atom is much the lighter. The layer is held still too, so the stretch of a heavy atom's bond to one of its light atoms can be several times too low. The layer's copies are spectators, and whatever the equation names is added to them. Every structure has that same count, which stay whole on the slab but are arranged anew, and its energy is taken against the layer alone, as its own search arranged it, which needn't be the lowest way. What is added can squeeze the spectators into the rest of a small cell, which can cost more than on a wide face at this coverage. Only a metal atom that is added, bare or in a complex, may bond to spectators, and not if one of its ligands is their like. Any other bond to one counts as another species, and so as another step. Whether such a layer would form, or last at a process's temperature, isn't tested here.", "the_layer_alone_in_rev-vdW-DF2": {"copies_by_their_bonds": {"O to 3 Ru": 12}}, "known_errors": ["Against 9 binding energies of H, O and small molecules on Ru, Rh and Ir, derived from measurements, the mean absolute error was 0.33 eV (29% of the mean size) in rev-vdW-DF2, 0.49 (43%) in r²SCAN+rVV10, 0.33 (29%) in optB88-vdW and 0.29 (25%) in RPBE. In rev-vdW-DF2, all of them were too strong. RPBE's error is mostly that of NH₃ and two alkanes, which it binds too weakly or not at all. In rev-vdW-DF2, 7 differences between them of over 0.2 eV (0.61 on average) were 25% off, and 100% had the right sign. So rev-vdW-DF2 missed our pass mark (0.2 eV and 25%, with differences under 50% off and 85% right in sign). Trends between faces are barely tested. No measured case had a halogen, a precursor or a large ligand, or was on Mo or a compound.", "In all 26 whole reactions that were checked against tabulated enthalpies (of metal halides, carbonyls and RuO₄), all four methods put the way from the gaseous precursor to the film too far uphill, by a mean 1.6 to 1.9 eV a molecule (47% to 57% of the mean size). Their spread doesn't show this error, and how it's shared among the steps is unknown.", "That check is of clean faces. Among spectators only two values were checked, water's binding among O on Ru and CO's barrier to burning among O on Rh (with 0.44 of a layer, against the measured 0.5), and the mean absolute error was 0.18 eV (20% of the mean size) in rev-vdW-DF2, 0.33 (37%) in r²SCAN+rVV10, 0.18 (21%) in optB88-vdW and 0.27 (30%) in RPBE. These are too few for a pass.", "A lower arrangement may exist. A fragment that is no step's reactant has seldom had such a start.", "Of 161 random states and tops on covered faces, a search twice as long from another seed found one lower by over 0.1 eV for 29 (18%), by 1.12 eV at most, and only a higher one for 25. It found one for 1 of the 2 that had none.", "In 14 random cases with no spin in the narrower cells, VASP's r²SCAN+rVV10 gave the saddles' heights over their two ends within 0.008 eV of this program's on average (1.0% of their mean size), and 0.04 eV at worst."], "search": "The learned potential PET-MAD relaxed 56 starts, and then 32 changes to the lowest. Another learned potential relaxed the lowest again. DFT relaxed 4 of the proposed structures.", "reaction": "Ru(solid) + HF(g) → RuF* + 0.5 H2(g)", "its_energy_eV": {"covered": {"rev-vdW-DF2": 1.37, "r²SCAN+rVV10": 1.3, "optB88-vdW": 1.18, "RPBE": 1.24, "range": "0.19 eV, 15% of their mean size (0.19 eV without RPBE)", "signs": "agree"}, "clean": {"rev-vdW-DF2": 0.25, "r²SCAN+rVV10": 0.18, "optB88-vdW": 0.12, "RPBE": 0.26}}, "rise_from_the_clean_face_eV": {"rev-vdW-DF2": 1.12, "r²SCAN+rVV10": 1.13, "optB88-vdW": 1.06, "RPBE": 0.98, "range": "0.15 eV, 14% of their mean size (0.07 eV without RPBE)", "signs": "agree"}, "in_rev-vdW-DF2": {"bonded": "Ru to 3 Ru; Ru to a spectator's O", "bonded_on_the_clean_face": "Ru to 3 Ru", "bonds_to_the_slab_Å": {"Ru1–Ru(s)": [2.52, 2.52, 2.68]}, "own_bonds_Å": {"Ru1–F2": 1.85}, "bader_charge_e": 0.49, "bader_charges_e": {"Ru1": 1.03, "F2": -0.53}, "work_function_eV": {"the_layer_alone": 6.48, "with_it": 6.49}, "moment_of_the_cell_μB": 0.71, "wavenumbers_cm-1": "69 103 120 205 267 646", "to_the_nearest_spectators_Å": ["Ru1–O(l) 1.77", "Ru1–O(l) 3.13", "Ru1–O(l) 3.15"], "structure_Å": "Ru1 0.00 0.00 2.05; F2 -1.21 -0.71 3.25; Ru(s) 0.10 -1.43 -0.03; Ru(s) -1.19 0.81 -0.02; Ru(s) 1.43 0.83 -0.06; O(l) 1.52 0.89 1.96; O(l) 0.07 -3.01 1.17; O(l) -2.58 1.58 1.17"}, "run_times": ["a search for a fragment's layers with the learned potential PET-MAD (82 atoms): 707 s on 16 vCPUs (AMD EPYC).", "anneals by molecular dynamics, and relaxations with a learned potential, and not DFT (76 atoms): 113 s on one shared H100.", "relaxations with a learned potential, and not DFT, 2 runs (76 to 78 atoms): 1 to 2 s each on one shared H100.", "rev-vdW-DF2 relaxation of a slab in our DFT code, 8 runs (76 to 78 atoms): 34 to 924 s each on 16 vCPUs (AMD EPYC, Intel Xeon).", "rev-vdW-DF2 single point on a slab in our DFT code, with a search for lower electronic states, 3 runs (76 to 78 atoms): 17 to 233 s each on 16 vCPUs (AMD EPYC).", "a search for a fragment's poses with the learned potential PET-MAD (66 atoms): 97 s on 16 vCPUs (AMD EPYC).", "a search for a fragment's poses among spectators with the learned potential PET-MAD (78 atoms): 242 s on 16 vCPUs (Intel Xeon).", "r²SCAN+rVV10 single point on a slab in our DFT code, with a search for lower electronic states, 2 runs (76 to 78 atoms): 132 to 436 s each on 16 vCPUs (AMD EPYC).", "optB88-vdW single point on a slab in our DFT code, with a search for lower electronic states, 2 runs (76 to 78 atoms): 44 to 219 s each on 16 vCPUs (AMD EPYC).", "RPBE single point on a slab in our DFT code, with a search for lower electronic states, 2 runs (76 to 78 atoms): 33 to 232 s each on 16 vCPUs (AMD EPYC, Intel Xeon).", "rev-vdW-DF2 force constants of an adsorbate by finite differences in our DFT code (78 atoms): 592 s on 16 vCPUs (AMD EPYC)."]}